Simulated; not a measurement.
{"formula": "Hf6RuBi2", "space_group": "P-62m", "property": "plasma frequency and Fermi velocity", "method": {"name": "r²SCAN", "program": "The DFT code and BoltzTraP2 26.3.1", "known_error": "In our tests on 28 metals, its plasma frequencies missed the measured ones by 13% in the median and were mostly too high, most of all in the magnets Fe and FeSn, at 1.7 and 2.6 times the measured."}, "notes": ["BoltzTraP2 interpolated the bands from 247 irreducible k-points. The sums over the Fermi surface are at 300 K, without spin–orbit coupling. The plasma frequency is Drude's, unscreened. All electrons are taken to have one mean free path λ, which isn't calculated. Correlations that make electrons heavier are left out."], "structure": {"cell": {"a": 7.907, "c": 3.627}, "sites": [["Hf", "3f", 0.3906, 0, 0], ["Hf", "3g", 0.7564, 0, 0.5], ["Ru", "1a", 0, 0, 0], ["Bi", "2d", "1/3", "2/3", 0.5]], "relaxed_in": "r²SCAN", "starting_structure": "a calculated one from the Alexandria database"}, "values": {"plasma_frequency_eV": 3.26, "rms_fermi_velocity_1e5_m_per_s": 3.89, "resistivity_times_mean_free_path_1e-16_ohm_m2": 18.7, "lowest_plasma_frequency_eV": 1.79, "highest_plasma_frequency_eV": 5.06, "resistivity_times_mean_free_path_along_best_axis_1e-16_ohm_m2": 7.94, "resistivity_times_mean_free_path_along_worst_axis_1e-16_ohm_m2": 57.8}, "ground_state": {"method": "r²SCAN", "program": "dft", "energy_above_hull_meV_per_atom": 22, "magnetic_order": "none"}, "notes_on_the_results": {"notes": ["The plasma frequency is 1.79 eV in the ab plane and 5.06 along c, with a root mean square of 3.26. On their own k-mesh, these sums have 0.59 states per eV and atom at the Fermi level.", "The resistivity times λ is 57.8 × 10⁻¹⁶ Ω m² in the ab plane and 7.94 along c, with a harmonic mean of 18.7."]}, "run_times": {"this_property": ["r²SCAN single point with band energies (9 atoms, 275 k-points, bands at 49 k-points): 35 s on 4 vCPUs (AMD EPYC).", "r²SCAN single point with band energies, 4 runs (9 atoms, 275 k-points): from 13 s (bands at 120 k-points) to 55 s (bands at 320 k-points) on 16 vCPUs, summing to 2.1 min.", "BoltzTraP2, band interpolation and Boltzmann transport, 3 runs (9 atoms, 9 bands): from 3 s (49 irreducible k-points) to 3 s (247 irreducible k-points) on 4 vCPUs (AMD EPYC), summing to 9 s.", "Together these used 36 vCPU-minutes."]}}